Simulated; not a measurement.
{"formula": "TlAgThSe3", "space_group": "Cmcm", "property": "refractive index and optical absorption", "method": {"name": "r²SCAN+rVV10 by independent particles, moved to HSE06's gap, without excitons, local fields, phonons or spin–orbit coupling", "program": "dft", "known_error": "In our tests on 54 crystals with direct gaps over 1.2 eV, it missed the refractive index measured below the gap by 3% on average, while Abbe numbers were about a quarter too high, and absorption near the edge was often only half the measured."}, "notes": ["If p, d or f levels of Tl form a band edge, spin–orbit coupling mixes them, which can brighten a weak or forbidden transition, though not one that parity forbids, and can shrink the spread between polarisations.", "The onsets share the error of HSE06's gap. In our tests on 80 compounds of Cu or Ag, HSE06 missed the measured gap by 0.35 eV on average, and was usually too narrow.", "Coordinates of k are in the reciprocal axes of the conventional cell.", "The remaining notes are on the crystal's structure and ground state.", "r²SCAN+rVV10 puts Cu's and Ag's filled d levels too high, so such a compound's gap is typically 0.6 to 1.1 eV too narrow, and can close."], "caution": "Some of these results are doubtful; see the notes after them.", "structure": {"cell": {"a": 4.292, "b": 14.073, "c": 11.041}, "sites": [["Tl", "4c", 0, 0.2525, 0.25], ["Ag", "4c", 0, 0.5437, 0.25], ["Th", "4a", 0, 0, 0], ["Se", "4c", 0, 0.9278, 0.25], ["Se", "8f", 0, 0.3631, 0.5455]], "relaxed_in": "r²SCAN+rVV10", "starting_structure": "a calculated one from the Alexandria database"}, "values": {"refractive_index_at_long_wavelengths": 2.81, "electronic_permittivity": 7.91, "refractive_index_at_589_nm": 3.13, "refractive_index_at_589_nm_by_polarisation": {"along a": 3.21, "along b": 3.06, "along c": 3.11}, "birefringence_at_long_wavelengths": 0.118, "birefringence_at_589_nm": 0.149, "abbe_number": null, "onset_of_direct_absorption_at_1_per_μm_eV": 2.66, "onset_above_band_gap_eV": 0.38, "onset_of_direct_absorption_at_10_per_μm_eV": 3.0, "direct_absorption_at_589_nm_per_μm": 0, "efficiency_of_an_ideal_solar_cell_0.5_μm_thick_by_direct_absorption_percent": 8.1}, "ground_state": {"method": "r²SCAN+rVV10", "program": "dft", "energy_above_hull_meV_per_atom": 0, "magnetic_order": "none"}, "notes_on_the_results": {"notes": ["Every transition is moved up by 0.34 eV, which makes the least direct gap 2.61 eV, as in HSE06. The band gap in HSE06 is 2.28 eV, and without phonons nothing is absorbed between the two.", "The transition across r²SCAN+rVV10's least direct gap, at a point near k = (0, 0.6, 0), is weak: its Kane energy 2|p|²/m is 0.57 eV, as a mean over polarisations (0.00 along a, 1.7 along b and 0.00 along c). The first transition at that point whose mean Kane energy is 1 eV or more lies 0.20 eV higher.", "Some polarisation reaches 1 per μm at 2.61 eV, and at 2.80 eV all of them do, a spread of 0.20 eV. By axis, it is first reached at 2.69 eV along a, 2.61 eV along b and 2.80 eV along c.", "Up to 10 eV, the mean ε₂, smoothed by 0.1 eV, has a peak of 15 at 3.8 eV.", "The mean index rises by 0.3528 from 656 to 486 nm, for an Abbe number of 6.0, which doesn't count, since the crystal absorbs at or near those wavelengths.", "Sunlight (AM1.5G) offers 9.3 mA/cm² above the band gap of 2.28 eV, of which a film 500 nm thick on a mirror, with no reflection at its front, absorbs 4.5 by direct transitions. With only the radiative loss of a perfect absorber with that gap, a film's efficiency would be 8.1%. With so indirect a gap a real film also absorbs with a phonon's help, as silicon does, and could be far more efficient.", "Spin–orbit coupling, which is left out, narrows the least direct gap by 0.08 eV, and may move the onsets by as much."]}, "run_times": {"this_property": ["HSE06 single point with band energies (12 atoms, 24 k-points, bands at 6 k-points): 45 s on 16 vCPUs (Intel Xeon).", "r²SCAN+rVV10 single point with independent-particle optics (12 atoms, 81 k-points, 176 bands, k·p interpolation between the k-points): 2.1 min on 4 vCPUs (Intel Xeon).", "r²SCAN+rVV10 single point with independent-particle optics (12 atoms, 81 k-points, 1 k-point for the optics, 47 empty bands): 46 s on 4 vCPUs (Intel Xeon).", "Together these used 23 vCPU-minutes."]}}